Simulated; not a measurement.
{"formula": "EuIr2Ga8", "space_group": "Pbam", "property": "Mössbauer parameters", "of": {"nucleus": "193Ir"}, "method": {"name": "r²SCAN", "program": "dft", "known_error": "These runs use the DFT code's usual PAW data, as the ground state did."}, "notes": ["The hyperfine field rests on the calculated magnetic order, leaves out its orbital and dipolar parts, which can be as large, and isn't given as a value. It has hardly been tested at this nucleus, and may be several times off.", "Spin–orbit coupling is left out, which can move the gradients at and beside Eu and Ir. In our tests it moved some heavy elements' by next to nothing, and Bi's in Bi₂Se₃ by over half.", "The gradients are those of the magnetic state, whose order, uneven filling of the orbitals or slight distortion can give a site a gradient or an asymmetry that the structure's symmetry forbids.", "The remaining notes are on the crystal's structure and ground state.", "r²SCAN puts Eu's filled 4f levels too high, which narrows the gap of a compound of divalent Eu or closes it, and its volume can be 5% too small.", "r²SCAN can choose the wrong magnetic order in a metal."], "caution": "Some of these results are doubtful; see the notes after them.", "structure": {"cell": {"a": 12.579, "b": 14.7, "c": 4.137}, "sites": [["Eu", "4g", 0.1537, 0.1805, 0], ["Ir", "4g", 0.0347, 0.5986, 0], ["Ir", "4g", 0.1559, 0.9055, 0], ["Ga", "2a", 0, 0, 0], ["Ga", "2d", 0, 0.5, 0.5], ["Ga", "4g", 0.1045, 0.7484, 0], ["Ga", "4g", 0.1583, 0.4576, 0], ["Ga", "4h", 0.0221, 0.8668, 0.5], ["Ga", "4h", 0.05, 0.314, 0.5], ["Ga", "4h", 0.1687, 0.6235, 0.5], ["Ga", "4h", 0.1697, 0.0144, 0.5], ["Ga", "4h", 0.2425, 0.8214, 0.5]], "relaxed_in": "r²SCAN", "starting_structure": "a calculated one from the Materials Project"}, "values": {"sites": {"Ir1": {"isomer_shift_mm_per_s": -0.42, "quadrupole_splitting_mm_per_s": 0.2, "contact_hyperfine_field_T": null}, "Ir2": {"isomer_shift_mm_per_s": -0.14, "quadrupole_splitting_mm_per_s": -1.08, "Vzz_1e21_V_per_m2": -6.9, "asymmetry": 0.27, "Vzz_axis": "along c", "contact_hyperfine_field_T": null}}, "mean_isomer_shift_mm_per_s": -0.28}, "ground_state": {"method": "r²SCAN", "program": "dft", "energy_above_hull_meV_per_atom": 4, "magnetic_order": "antiferromagnetic", "kind_of_order_is_decided_in_this_method": false}, "notes_on_the_results": {"notes": ["The parameters are for atoms at rest. Velocities are for the γ ray of 73 keV. The splitting has the sign of eQVzz, for the ground level's tabulated quadrupole moment Q of +751 mb (Stone, IAEA, INDC(NDS)-0833, 2021). A site's number counts its element's sites in the structure's order.", "At Ir1, a coarser mesh of k-points changes the quadrupole splitting by 0.07 mm/s.", "So its gradient, in 10²¹ V/m², isn't given as a value: Vzz = +1.25 towards a neighbouring Ga and η = 0.29.", "At Ir1 the calculation gives a contact hyperfine field of size 9.0 T.", "At Ir2 the calculation gives a contact hyperfine field of size 0.1 T.", "By Löwdin's projections in the DFT code, Ir1's d orbitals hold 8.12 electrons, and dxy + dx²−y² − (dxz + dyz)/2 − dz² is +0.02, with z along the axis of Vzz; Ir2's d orbitals hold 8.08 electrons, and dxy + dx²−y² − (dxz + dyz)/2 − dz² is −0.06, with z along the axis of Vzz. These counts move charge from anions to cations, so they compare only between sites with like neighbours, and to about 0.03 electron. A positive imbalance makes Vzz more positive, but uneven p orbitals, which aren't counted, often outweigh it.", "The isomer shift is against Ir metal, from the density at the nucleus by a straight line that is fitted to the measured shifts of 7 sites. So few sites make the known error itself unsure, and five of them are complex ions, which we calculated in salts of our own choice.", "The remaining notes are on the crystal's structure and ground state.", "The magnetic order is undecided, since the lowest states are too close to rank with confidence."]}, "run_times": {"this_property": ["r²SCAN single point with electric field gradients (44 atoms, 132 k-points, spin-polarised): 3.9 min on 16 vCPUs (Intel Xeon).", "r²SCAN single point with electric field gradients on a coarser k-mesh as a check (44 atoms, 84 k-points, spin-polarised): 3.2 min on 16 vCPUs (Intel Xeon).", "r²SCAN single point (44 atoms, 120 k-points, spin-polarised): 19 min on 16 vCPUs (Intel Xeon).", "Together these used 6.9 vCPU-hours."]}}